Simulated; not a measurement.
{"formula": "BaSr5Au3", "space_group": "P2/m", "property": "orbital make-up of the electronic states", "method": {"name": "r²SCAN, with Löwdin's projections of the states", "program": "our DFT code", "known_error": "In our tests on 61 crystals, our DFT code and VASP agreed within 0.05 eV on a centre and 1 point on a share nine times in ten, but another choice of orbitals often changes a share by 10 to 60% of itself, and typically moves a centre by 0.1 eV, or by 0.3 for an early metal's d and 0.7 for a metal's p."}, "notes": ["Our DFT code projects the states on free atoms' orbitals, made orthogonal by Löwdin's method, and our own script averages over energy, so counts and shares are approximate.", "A shell's centre is the mean energy of the middle 80% of its filled states, over all its element's atoms, and its marks are the means around their 10% and 90% points. Its count includes its share of the bonds, so a formally empty shell has one too.", "Energies are from the Fermi level, and states are counted down to −12 eV, or −17 for Ba 5p. A shell may have gaps between its marks, so its centre is a mean and needn't be a level. Weight in a distant band can pull a mark far out, and the centre too.", "Densities of states are of both spins, and are converged to about 5%, except beside narrow peaks and in dips. Those at the Fermi level are averaged over about 0.1 eV, so beside a steep edge they take in its tail.", "The rest of the states lies in shells that aren't named, such as most elements' outer s, or in no orbital, as between the atoms. Most metals' empty p shells aren't projected on, so their neighbours' counts and shares take in part of that weight.", "The empty d shells of Ba and Sr are projected on for the shares, and not for the counts.", "The d shells of Ba and Sr are wide enough to take in part of the neighbours' states, so their weight at the Fermi level can be too high.", "These states are calculated without spin–orbit coupling, which would split Au 5d and Ba 5p."], "caution": "The crystal's structure or ground state is in some doubt; see the notes after the results.", "values": {"filled_shells": {"Ba 5p": {"electrons_per_atom": 6.0, "centre_eV": -14.52, "lower_mark_eV": -14.6, "upper_mark_eV": -14.5}, "Au 5d": {"electrons_per_atom": 9.9, "centre_eV": -4.92, "lower_mark_eV": -5.1, "upper_mark_eV": -4.8}}, "states_at_the_fermi_level_per_eV_per_atom": 0.57, "mean_states_per_eV_per_atom_in_ranges_from_the_fermi_level": {"−1.5 to 0 eV": 0.6, "−0.3 to 0 eV": 0.51, "0 to 0.3 eV": 0.74, "0 to 1.5 eV": 1.15}, "shares_at_the_fermi_level_percent": {"Sr 4d": 49, "Ba 5d": 15, "Au 5d": 1, "the rest": 34}, "states_at_the_fermi_level_per_eV_per_atom_of_its_element": {"Ba 5d": 0.78, "Sr 4d": 0.51, "Au 5d": 0.019}}, "structure": {"cell": {"a": 7.34, "b": 4.611, "c": 22.801, "beta": 90.77}, "sites": [["Ba", "2m", 0.2692, 0, 0.2255], ["Sr", "2m", 0.2603, 0, 0.8919], ["Sr", "2m", 0.2807, 0, 0.5603], ["Sr", "2n", 0.2157, 0.5, 0.3968], ["Sr", "2n", 0.2343, 0.5, 0.7232], ["Sr", "2n", 0.2374, 0.5, 0.0551], ["Au", "1a", 0, 0, 0], ["Au", "1h", 0.5, 0.5, 0.5], ["Au", "2m", 0.0082, 0, 0.664], ["Au", "2n", 0.4878, 0.5, 0.8366]], "relaxed_in": "r²SCAN", "starting_structure": "a calculated one from the Alexandria database"}, "ground_state": {"method": "r²SCAN", "program": "our DFT code", "energy_above_hull_meV_per_atom": 3, "magnetic_order": "none"}, "notes_on_the_results": {"notes": ["Within 1.5 eV of the Fermi level the density of states, per eV and atom and averaged over about 0.1 eV, is highest (1.48) at +1.05 eV. Within 1.5 eV of the Fermi level it is lowest (0.35) at −0.65 eV.", "The remaining notes are on the crystal's structure and ground state.", "The crystal's relaxation moved far from the starting structure."]}, "run_times": {"this_property": ["Our DFT code, r²SCAN single point with density of states, 2 runs (18 atoms, 120 k-points, 378-point k-mesh for the density of states): 1.7 to 1.8 min each on 16 vCPUs (AMD EPYC).", "Of these, the runs added for the analysis of the shells (methods run: r²SCAN) used 29 vCPU-minutes.", "Of these, the runs added for the analysis of the Fermi level (methods run: r²SCAN) used 27 vCPU-minutes.", "A calculation may also rest on runs that weren't added for it."]}}